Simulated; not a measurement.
{"formula": "Fe2Co", "space_group": "Cmmm", "property": "Raman spectrum", "method": {"name": "harmonic modes at Γ, from force constants by displacements in r²SCAN", "program": "The DFT code, with our own scripts for the modes and their symmetries", "known_error": "In our tests on 8 metals, half of 23 measured Raman lines were met within 2.1%, but three were 13 to 15% off."}, "notes": ["The lines' areas aren't calculated.", "Scattering by magnons is left out.", "The k-points can move a metal's low modes far: in our tests a denser mesh raised one by half in one metal, and made a large imaginary one real in another.", "The remaining notes are on the crystal's structure and ground state.", "r²SCAN puts the magnetic metals Cr, Fe and Co too low in energy beside many of their compounds, so one that has been made can seem unstable, most of all where that element is among its competing phases.", "r²SCAN can give a metal moments that are too large, or that the real one lacks, and can choose the wrong order."], "caution": "Some of these results are doubtful; see the notes after them.", "values": {"lines_allowed_by_symmetry": 6, "strongest_line_cm-1": null, "strongest_line_percent_of_area": null, "strongest_line_efficiency_1e-9_per_cm_per_sr": null, "total_efficiency_1e-9_per_cm_per_sr": null, "lines": [{"frequency_cm-1": 220, "symmetry": "B3g", "kinetic_energy_and_motion": "Co 71%, Fe 29%"}, {"frequency_cm-1": 240, "symmetry": "Ag", "kinetic_energy_and_motion": "Co 62%, Fe 38%"}, {"frequency_cm-1": 247, "symmetry": "B3g", "kinetic_energy_and_motion": "Fe 71%, Co 29%"}, {"frequency_cm-1": 249, "symmetry": "B1g", "kinetic_energy_and_motion": "Co 82%, Fe 18%"}, {"frequency_cm-1": 295, "symmetry": "B1g", "kinetic_energy_and_motion": "Fe 82%, Co 18%"}, {"frequency_cm-1": 310, "symmetry": "Ag", "kinetic_energy_and_motion": "Fe 62%, Co 38%"}], "optical_modes_by_where_symmetry_allows_them": {"Raman": "2Ag + 2B1g + 2B3g", "infrared": "3B1u + 3B2u + 3B3u"}}, "structure": {"cell": {"a": 4.015, "b": 8.528, "c": 4.013}, "sites": [["Fe", "2a", 0, 0, 0], ["Fe", "2c", 0.5, 0, 0.5], ["Fe", "4i", 0, 0.3308, 0], ["Co", "4j", 0, 0.167, 0.5]], "relaxed_in": "r²SCAN", "starting_structure": "a calculated one from the Alexandria database"}, "ground_state": {"method": "r²SCAN", "program": "dft", "energy_above_hull_meV_per_atom": 39, "magnetic_order": "ferromagnetic"}, "notes_on_the_results": {"notes": ["In r²SCAN the crystal has no gap, so any laser would be in resonance.", "A separate calculation of its harmonic spectrum, by frozen waves, found no imaginary mode at its own wavevectors.", "The remaining notes are on the crystal's structure and ground state.", "Another structure of this formula, one from Alexandria in space group Cmmm too but with its atoms arranged differently, lies 37 meV per atom below the crystal."]}, "run_times": {"this_property": ["r²SCAN finite-difference Γ-point phonons with their ground state (6 atoms, 1,152 k-points, spin-polarised): 5.5 min on 16 vCPUs (Intel Xeon)."]}}